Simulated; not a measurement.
{"formula": "CdZnTe2", "space_group": "I-42d", "property": "point defect", "of": {"defect": "Li on Zn's site"}, "method": {"name": "r²SCAN+rVV10 supercell at one k-point, searched from several starting structures in PBEsol, corrected for its size, and set against HSE06's band edges", "program": "VASP 6.6.1, with our DFT code for the band edges and the permittivity, and pydefect 0.10.1 for the correction", "known_error": "Twenty-four acceptors' levels were 0.26 eV from measured ones on average, and mostly too deep; formation energies were 0.5 eV off for Schottky and Frenkel pairs, nearly all in halides, and a like calculation of neutral oxygen vacancies was 0.8 eV off."}, "notes": ["Charges from +1 to −1 were calculated, in a supercell of 48 atoms whose images lie 11.8 Å apart. There, at one mean-value k-point, away from Γ, VASP relaxed seven defect structures with PBEsol, and then, with r²SCAN+rVV10, the best at each charge that the defect held. A relaxation stops, often at its first step in the second functional, once it is predicted to gain under 4 meV more in the first or 8 meV in the second, and that gain is counted. One that runs out of steps may have up to 50 meV left. The size correction (after Kumagai and Oba) uses a static permittivity of 10.4 to 10.6 by axis.", "Only the nearest neighbours are listed, so longer bonds may be left out.", "The remaining notes are on the crystal's structure and ground state.", "Only estimates put some other structures of this formula higher, so one may still be lower. They rest partly on a stored DFT result in VASP's r²SCAN+rVV10, shifted by a fit to the scale of our DFT code's r²SCAN+rVV10, and partly on a structure that a learned potential relaxed, and DFT didn't.", "The gap in r²SCAN+rVV10 is typically 20 to 30% too narrow, by our tests.", "With spin–orbit coupling a gap in r²SCAN+rVV10 is usually too narrow, so it needn't be nearer the real one than the gap without."], "structure": {"cell": {"a": 6.321, "c": 12.476}, "sites": [["Cd", "4a", 0, 0, 0], ["Zn", "4b", 0, 0, 0.5], ["Te", "8d", 0.2745, 0.25, 0.125]], "relaxed_in": "r²SCAN+rVV10", "starting_structure": "a calculated one from the Materials Project"}, "values": {"host_band_gap_eV": 1.88, "stable_charges": [0, -1], "transition_levels": [{"charges": "0/-1", "above_valence_band_eV": 0.05, "below_conduction_band_eV": 1.83, "kind": "shallow acceptor"}], "formation_energy_with_fermi_level_at_valence_band_top_eV": {"+1": 1.38, "0": 0.92, "-1": 0.97}, "formation_energy_with_fermi_level_in_mid_gap_eV": 0.03, "growth_for_these_energies": {"favours_the_defect": "most", "chemical_potentials_from_elements_at_0_K_eV": {"Li": -1.77, "Zn": -1.07}, "in_equilibrium_with": ["elemental Te", "solid CdTe from the Materials Project", "solid Li₂Te from the Materials Project"]}}, "ground_state": {"method": "r²SCAN+rVV10", "program": "our DFT code", "energy_above_hull_meV_per_atom": 4, "magnetic_order": "none"}, "notes_on_the_results": {"notes": ["Aligned by the mean electrostatic potential, HSE06's valence-band top lies 0.24 eV below r²SCAN+rVV10's, and its conduction-band bottom 0.20 eV above r²SCAN+rVV10's, whose gap is 1.44 eV with the supercell's settings. These values leave out spin–orbit coupling, which narrows the ground state's gap by 0.26 eV. Unless it is said below, a deep level stays put while those edges move, so its depth changes by that edge's shift.", "The level (0/−1) is shallow: no deeper state of its hole was found by a search that began in PBEsol, and a hydrogen-like model with a calculated band mass of 0.43 free-electron masses binds it by roughly 0.053 eV. No positive state was found to be stable in the gap (though the crossing (+1/−1) lies only 0.20 eV inside the valence band).", "At a charge of −1, it has 4 Te at 2.67 Å, where Zn had 4 Te at 2.64 Å.", "At a charge of +1 it or the atoms near it can rearrange, but the best such structure that was found misses being stable by 0.46 eV where it comes nearest: it has 4 Te at 2.56 to 2.74 Å, where Zn had 4 Te at 2.64 Å, and lies 0.5 Å off the site, and 2 Te atoms have moved 0.7 to 0.8 Å off their sites.", "These energies put the crystal 4 meV per atom above its competing phases of other formulas, which is within the functional's error, so it is taken as level with them, which narrows the chemical potentials' range or fixes them.", "With the Fermi level less than 0.91 eV below the conduction-band bottom its energy is below zero, so it would form until it had pushed the Fermi level back."]}, "run_times": {"this_property": ["Our DFT code, r²SCAN single point, 2 runs (8 atoms): 7 s (36 k-points) and 10 s (147 k-points) on 4 vCPUs (AMD EPYC).", "Our DFT code, r²SCAN single point with band energies, 3 runs (8 atoms): from 8 s (36 k-points, bands at 3 k-points) to 14 s (36 k-points, bands at 39 k-points) on 4 vCPUs, summing to 34 s.", "Our DFT code, HSE06 single point (8 atoms, 75 k-points): 38 s on 16 vCPUs (AMD EPYC).", "Our DFT code, r²SCAN DFPT Γ-point phonons, permittivity and Born charges with their ground state (8 atoms, 5×5×5 k-mesh, 7×7×7 k-mesh for the density and further k-points of its own for the field's response): 1.8 min on 16 vCPUs (AMD EPYC).", "pydefect, finite-size charge corrections, 6 runs: 2 s each on 4 vCPUs (Intel Xeon), summing to 12 s.", "Its runs, timed or not, include those on the perfect crystal, and any on an element, but not those behind its hull of competing phases."]}}